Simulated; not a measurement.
{"title": "Selective deposition: binding and first reactions of SiMe₂(NMe₂)₂ [bis(dimethylamino)dimethylsilane] on hydroxylated monoclinic ZrO₂(-111), with 4.5 bridging OH per nm²", "notation": "A star marks what is bound to the surface. Me is methyl and NMe₂ is dimethylamido.", "series": [{"series": "Selective deposition: SiMe₂(NMe₂)₂ [bis(dimethylamino)dimethylsilane] on each surface", "what_changes": "the surface"}, {"series": "Selective deposition: each inhibitor on hydroxylated monoclinic ZrO₂(-111), with 4.5 bridging OH per nm²", "what_changes": "the inhibitor"}], "method": {"slab": "The slab was cut from the bulk crystal, with 3 trilayers, of which the lowest is held. Water was split on it, at places that were sought with the learned potential PET-MAD and ranked in r²SCAN+rVV10. Its back has the same ending, which is held too. For this record DFT relaxed all but the 45 held atoms of the slab's 126 (Zr₃₆H₁₂O₇₈), in a periodic cell of 11.97 by 12.18 Å at 114° (1.33 nm²) that is 32.5 Å high.", "dft": "Plane-wave PAW DFT, with a cutoff of 540 eV (around which the plane waves fade out), the Γ point alone, Gaussian smearing of 0.01 eV and a dipole correction. Each gas is one molecule in a box, at the same cutoff. Structures were converged on r²SCAN+rVV10's own forces, to 0.03 eV/Å unless a doubt says otherwise, by our optimiser, in which a learned potential only chooses the next point. Each energy is then a single point with a search for lower electronic states, magnetic ones included. The values in HSE06-D3(BJ), optB88-vdW, rev-vdW-DF2 and ωB97M-V are such single points on r²SCAN+rVV10's structures, and not those methods' own minima or saddles.", "search_for_poses": "Poses of the whole molecule were proposed by the learned potential PET-MAD-S 1.6.0 and another learned potential, from 240 starts and by brief heating. DFT relaxed 7 of the lowest. The bound state is the lowest that stayed whole, of those and of the reactions' own starts, and a lower one may exist.", "search_for_reactions": "The sorts of reaction were chosen by rule, from the molecule's groups and the face's sites. Each was searched with the potential PET-MAD (PET-MAD-S 1.6, learned from r²SCAN without spin), with D3(BJ) added, from many docked starts at a few sites of each kind and from the lowest poses, by climbing from half-made bonds and by driving them. A second search with a learned potential proposed further paths. DFT followed the likeliest paths of the likeliest sorts, going by their tops and by how firmly their products are held. A product is its own path's, and a lower one may lie at another site. A saddle has a negative curvature in DFT, and was followed down on both sides. No barrier was searched for between the gas, the bound state and a path's own start. A lower path, or another reaction altogether, may exist.", "warnings": "The optimiser's points go through the program's interface for dynamics, which can warn of a trajectory's energy whenever the search jumps to an unrelated structure. A real change of electronic state at a given structure shows against its single point, and is then listed as a doubt.", "states": "All of these are r²SCAN+rVV10's, unless a key names another method. An atom's number is its place in the cell, and a bonded neighbour is any atom within about 1.3 times the sum of the covalent radii, which at a saddle can be a mere contact. Energies count from the surface before the step, with any arriving gas far away. An imaginary wavenumber is from DFT's curvature along a direction that the optimiser's model gave, so its size is a lower limit. A slab's gap and edges are those of the whole thin slab at its k-points, surface states and underside included, so they aren't the material's own. Where a molecule has no bound empty level, its LUMO is a state of its box. The dipole is the whole cell's, and is positive where its positive end is on top. Lists of vibrations hold the other atoms still, and so can give a smaller imaginary one. Positions are those of the molecule and the atoms that hold it, with the vacuum along +z."}, "known_errors": ["This method's transition states missed our check against measurements: r²SCAN+rVV10 put 18 of 19, mostly of small molecules on silicon and metals, lower against the gas than experiments do, and was off by 0.38 eV on average (76% of their mean size, or 3.7 decades in a rate at 250 °C), and rev-vdW-DF2 by 0.30 eV (59%). A second check judged r²SCAN+rVV10's mean errors by pass marks that we fixed beforehand. Its measurements are mostly of small molecules, and its desorptions mostly of weakly bound ones, near 200 K. The 55 free-energy barriers to desorption from metals were 22% off, mostly too high, which passes, but is no better than guessing one value for all (rev-vdW-DF2 was 30% off, mostly too low, and misses). Without Au and Ag r²SCAN+rVV10's error is 32%, which would miss. The 31 on bare oxides and graphite were 18% off, which passes (rev-vdW-DF2 was 29% off, and misses). The 20 prefactors of desorption were 1.5 decades off, mostly too high, which only just passes, but is no better than guessing one value for all. The 16 free-energy barriers to a first reaction on metals were 26% off, mostly too low, which misses (rev-vdW-DF2 was 26% off, mostly too low, and misses). The 14 free-energy barriers to a layer's decomposition on metals were 51% off, mostly too high, which misses, and is no better than guessing one value for all (rev-vdW-DF2 was 50% off, and misses). The worst was four times too high, in a perfect layer that left its fragments no free site, and 3 more layers gave no value. The 10 chances that a precursor reacts at a collision were 4.2 decades off, too high in 8, which misses, and is no better than guessing one value for all (rev-vdW-DF2 was 4.0 decades off, too high in 8, and misses). About half of those references are our estimates from the dose that saturates a face, whereas the calculation is for its best site. The 12 chances that H₂ or CH₄ reacts at a collision with a metal were 1.6 decades off, too high in 12, which passes (rev-vdW-DF2 was 1.0 decades off, too high in 10, and passes). The 43 full layers' densities were 27% off, which misses. On metals the outcome was right for 42 of 43 molecules that react on heating, and 18 of 27 that leave whole, which misses. Another 5 of its slowest cases hadn't ended. No rate was checked for a precursor of Mo, Ru or Hf, on a native oxide, or for any precursor on a layer.", "In r²SCAN+rVV10, 39 bound states moved by 0.02 eV on average (1% of the binding), and by 0.2 eV at most. The tops of 34 fastest reactions moved by 0.11 eV (11% of the barrier): four were lower by 0.1 to 0.5 eV, and three were higher, the worst by 0.8 and 1.2 eV. Once a slower reaction's top fell by 0.5 eV, which made it the fastest. Both searches share their potentials and their rules for sites, so they can miss the same path.", "Outside the rates, energies are electronic ones, extrapolated to no smearing, with no zero-point, thermal or entropy terms and no spin–orbit coupling. They hold for this slab and coverage, and the slab's size wasn't varied for this case.", "The face is one ideal slab, without steps, defects or impurities other than any that its description names, and it carries one such molecule in each cell.", "These are calculated steps on ideal slabs, and no forecast of whether or where a film grows, even where the methods agree. A rule that we built on such steps called 22 of 50 published cases of selective deposition rightly (44%), where always saying “no selectivity” gets 25."], "doubts": ["Some of these results are doubtful; see the notes after them."], "binding": {"value": {"quantity": "adsorption energy, which is negative where it binds. With its sign turned it's the barrier to desorption, if none lies in the way of adsorption", "eV": {"r²SCAN+rVV10": -1.58, "HSE06-D3(BJ)": -1.77, "optB88-vdW": -1.58, "rev-vdW-DF2": -1.29, "ωB97M-V": -1.74}, "agreement": "The slab's 5 methods with dispersion agree on the sign, and span 0.48 eV, or 30% of r²SCAN+rVV10's value."}, "relaxed_poses_above_the_lowest_in_r²SCAN+rVV10_eV": "0.00, 0.21, 0.36, 0.36, 0.41, 0.64, 0.73. These are the relaxations' own energies, before any search for a lower magnetic state.", "held_by": "2 bonds between its N and the face's Zr", "shortest_distances_Å": {"its N to the face's Zr": 2.59}, "its_most_stretched_bond": "Si–N, by 4%", "states": {"the surface alone": {"bonded_neighbours_Å": {"Zr102": "O81 1.98, O108 2.05, O96 2.09, O114 2.10, O111 2.22, O88 2.32", "Zr103": "O82 2.07, O86 2.14, O107 2.17, O114 2.19, O117 2.22, O111 2.27, O119 2.36"}, "bader_charges_e": {"Zr102": 2.64, "Zr103": 2.7}, "gap_eV": {"r²SCAN+rVV10": 4.43, "HSE06-D3(BJ)": 5.56}, "band_edges_from_the_vacuum_eV": {"r²SCAN+rVV10": {"highest_filled": -6.52, "lowest_empty": -2.09}, "HSE06-D3(BJ)": {"highest_filled": -7.22, "lowest_empty": -1.67}}, "dipole_e_Å": 0.0}, "the free molecule": {"bonded_neighbours_Å": {"Si127": "N137 1.72, N146 1.72, C128 1.87, C132 1.87", "N137": "C138 1.45, C136 1.45, Si127 1.72", "N146": "C145 1.45, C147 1.45, Si127 1.72"}, "bader_charges_e": {"Si127": 3.08, "N137": -1.53, "N146": -1.53}, "homo_lumo_gap_eV": {"r²SCAN+rVV10": 4.71, "HSE06-D3(BJ)": 5.07}}, "the bound molecule": {"bonded_neighbours_Å": {"Zr102": "O108 2.04, O81 2.05, O114 2.11, O96 2.11, O111 2.23, O88 2.37, N146 2.61", "Zr103": "O82 2.04, O114 2.14, O107 2.15, O111 2.19, O86 2.23, O117 2.23, N137 2.59", "Si127": "N146 1.79, N137 1.80, C128 1.86, C132 1.88", "N137": "C136 1.48, C138 1.49, Si127 1.80, Zr103 2.59", "N146": "C145 1.49, C147 1.49, Si127 1.79, Zr102 2.61"}, "bader_charges_e": {"Zr102": 2.67, "Zr103": 2.67, "Si127": 3.04, "N137": -1.47, "N146": -1.48, "sum over the atoms from the gas": 0.07}, "gap_eV": {"r²SCAN+rVV10": 4.39, "HSE06-D3(BJ)": 5.5}, "dipole_e_Å": 0.47}}, "vibrations": {"method": "r²SCAN+rVV10, harmonic, with imaginary wavenumbers written as negative", "moving_atoms": "C6H18N2Si", "zero_point_energy_less_the_reactants_eV": 0.13, "wavenumbers_per_cm": [3173, 3165, 3151, 3128, 3119, 3116, 3106, 3100, 3096, 3078, 3074, 3064, 3033, 3026, 2995, 2992, 2989, 2968, 1533, 1516, 1512, 1500, 1494, 1490, 1480, 1475, 1464, 1458, 1452, 1449, 1447, 1443, 1429, 1421, 1278, 1272, 1246, 1237, 1179, 1170, 1125, 1114, 1109, 1108, 1034, 1028, 916, 907, 833, 825, 778, 747, 706, 665, 661, 585, 478, 442, 394, 390, 335, 312, 303, 296, 285, 271, 257, 246, 240, 227, 218, 196, 178, 165, 150, 143, 119, 110, 96, 75, 60]}, "positions_Å": "O81 -1.09 6.61 12.51; O82 -0.22 2.79 13.18; O86 -3.08 3.56 13.50; O88 -3.24 7.42 13.76; O96 0.95 7.58 14.41; Zr102 -1.06 6.94 14.52; Zr103 -1.25 3.54 14.77; O107 -2.19 1.63 15.04; O108 -1.48 8.92 14.77; O111 0.23 5.15 14.84; O114 -2.35 5.36 15.04; O117 0.51 2.56 15.72; Si127 -0.76 5.28 17.97; C128 1.06 4.91 18.05; H129 1.52 5.54 18.81; H130 1.24 3.88 18.35; H131 1.61 5.11 17.13; C132 -1.32 5.48 19.76; H133 -0.97 4.63 20.35; H134 -2.39 5.56 19.89; H135 -0.86 6.37 20.19; C136 -1.30 2.63 18.02; N137 -1.66 3.88 17.30; C138 -3.12 4.06 17.49; H139 -0.24 2.42 17.94; H140 -1.60 2.68 19.07; H141 -1.83 1.80 17.55; H142 -3.67 3.26 16.99; H143 -3.45 5.01 17.10; H144 -3.39 4.00 18.55; C145 -0.01 7.79 17.60; N146 -1.05 6.84 17.13; C147 -2.37 7.46 17.45; H148 0.98 7.40 17.37; H149 -0.07 7.98 18.68; H150 -0.12 8.74 17.07; H151 -3.18 6.94 16.94; H152 -2.36 8.50 17.11; H153 -2.58 7.47 18.52"}, "reactions": [{"sort": "exchange of its NMe₂ with the face's O–H", "equation": "O–H* + SiMe₂(NMe₂)₂ → O–SiMe₂(NMe₂)* + HNMe₂", "reacting_bonds": {"where_the_path's_search_began": "at an OH bonded to two Zr, with that group's own hydrogen", "bonds_to_form": ["H121–N146", "Si127–O115"], "bonds_to_break": ["O115–H121"], "bonds_free_to_break_or_stay": ["Si127–N146"]}, "outcome": "One saddle was found on the path.", "values": [{"quantity": "barrier, from the bound molecule to the highest saddle", "eV": {"r²SCAN+rVV10": 1.04, "HSE06-D3(BJ)": 1.08, "optB88-vdW": 0.87, "rev-vdW-DF2": 0.86, "ωB97M-V": 1.16}, "agreement": "The slab's 5 methods with dispersion span 0.30 eV, or 29% of r²SCAN+rVV10's value."}, {"quantity": "energy of the highest saddle, from the reactants apart", "eV": {"r²SCAN+rVV10": -0.55, "HSE06-D3(BJ)": -0.69, "optB88-vdW": -0.7, "rev-vdW-DF2": -0.43, "ωB97M-V": -0.59}, "agreement": "The slab's 5 methods with dispersion agree on the sign, and span 0.27 eV, or 49% of r²SCAN+rVV10's value."}, {"quantity": "reaction energy with all the products on the surface, from the reactants apart", "eV": {"r²SCAN+rVV10": -2.01, "HSE06-D3(BJ)": -2.28, "optB88-vdW": -2.05, "rev-vdW-DF2": -1.73, "ωB97M-V": -2.09}, "agreement": "The slab's 5 methods with dispersion agree on the sign, and span 0.55 eV, or 27% of r²SCAN+rVV10's value."}, {"quantity": "reaction energy with the by-product in the gas, from the reactants apart", "eV": {"r²SCAN+rVV10": -1.55, "HSE06-D3(BJ)": -1.8, "optB88-vdW": -1.57, "rev-vdW-DF2": -1.38, "ωB97M-V": -1.6}, "agreement": "The slab's 5 methods with dispersion agree on the sign, and span 0.42 eV, or 27% of r²SCAN+rVV10's value."}, {"quantity": "desorption energy of the by-product, which includes the surface's relaxation afterwards, with no barrier searched for", "eV": {"r²SCAN+rVV10": 0.46, "HSE06-D3(BJ)": 0.49, "optB88-vdW": 0.48, "rev-vdW-DF2": 0.35, "ωB97M-V": 0.48}, "agreement": "The slab's 5 methods with dispersion agree on the sign, and span 0.14 eV, or 30% of r²SCAN+rVV10's value."}], "notes": ["Where two minima follow each other on the path, the saddle between them wasn't located. They can differ in conformation or in bonding."], "states": [{"state": "the path's start", "is": "a minimum", "energy_eV": -1.04, "lengths_Å": {"H121–N146": 1.86, "Si127–O115": 3.09, "O115–H121": 0.98, "Si127–N146": 1.75}, "bonded_neighbours_Å": {"O115": "H121 0.98, Zr92 2.12, Zr105 2.18", "H121": "O115 0.98", "Si127": "N146 1.75, N137 1.80, C128 1.86, C132 1.87", "N146": "C145 1.46, C147 1.46, Si127 1.75"}, "bader_charges_e": {"O115": -1.32, "H121": 0.61, "Si127": 3.05, "N146": -1.5, "sum over the atoms from the gas": 0.08}, "gap_eV": {"r²SCAN+rVV10": 4.12, "HSE06-D3(BJ)": 5.19}, "dipole_e_Å": 0.47, "other_bonds_since_the_reactants": "Zr105–N137 formed, and Zr105–O118 parted"}, {"state": "the saddle", "is": "a saddle", "energy_eV": -0.55, "lengths_Å": {"H121–N146": 1.05, "Si127–O115": 2.52, "O115–H121": 1.67, "Si127–N146": 1.88}, "angles_deg": {"O115–H121–N146": 132, "Si127–N146–H121": 97, "H121–O115–Si127": 62, "N146–Si127–O115": 67}, "imaginary_wavenumber_per_cm": 108, "bonded_neighbours_Å": {"O115": "Zr92 2.03, Zr105 2.09", "H121": "N146 1.05", "Si127": "N137 1.78, N146 1.88, C128 1.85, C132 1.88", "N146": "H121 1.05, C147 1.48, C145 1.48, Si127 1.88"}, "bader_charges_e": {"O115": -1.31, "H121": 0.51, "Si127": 3.02, "N146": -1.38}, "gap_eV": {"r²SCAN+rVV10": 4.37, "HSE06-D3(BJ)": 5.41}, "dipole_e_Å": 0.86, "other_bonds_since_the_reactants": "Zr105–N137 formed, and Zr105–O118 parted"}, {"state": "intermediate 1", "is": "a minimum", "energy_eV": -1.35, "lengths_Å": {"H121–N146": 1.03, "Si127–O115": 1.69, "O115–H121": 2.39, "Si127–N146": 2.22}, "bonded_neighbours_Å": {"O115": "Si127 1.69, Zr92 2.17, Zr105 2.32", "H121": "N146 1.03", "Si127": "O115 1.69, C128 1.88, C132 1.91, N137 1.91, N146 2.22", "N146": "H121 1.03, C145 1.47, C147 1.47, Si127 2.22"}, "bader_charges_e": {"O115": -1.52, "H121": 0.45, "Si127": 3.05, "N146": -1.17}, "gap_eV": {"r²SCAN+rVV10": 3.97, "HSE06-D3(BJ)": 4.99}, "dipole_e_Å": 0.28, "other_bonds_since_the_reactants": "Zr105–N137 formed, and Zr105–O118 parted"}, {"state": "the path's end", "is": "a minimum", "energy_eV": -2.01, "lengths_Å": {"H121–N146": 1.01, "Si127–O115": 1.63, "O115–H121": 4.77, "Si127–N146": 4.86}, "bonded_neighbours_Å": {"O115": "Si127 1.63, Zr92 2.13, Zr105 2.29", "H121": "N146 1.01", "Si127": "O115 1.63, N137 1.79, C132 1.85, C128 1.86", "N146": "H121 1.01, C147 1.45, C145 1.45"}, "bader_charges_e": {"O115": -1.55, "H121": 0.33, "Si127": 3.09, "N146": -1.05}, "gap_eV": {"r²SCAN+rVV10": 3.55, "HSE06-D3(BJ)": 4.67}, "dipole_e_Å": 0.24, "other_bonds_since_the_reactants": "Zr105–N137 formed, and Zr105–O118 parted"}, {"state": "the surface after the step", "is": "a minimum", "lengths_Å": {"Si127–O115": 1.63}, "bonded_neighbours_Å": {"O115": "Si127 1.63, Zr92 2.13, Zr105 2.29", "Si127": "O115 1.63, N137 1.79, C132 1.86, C128 1.86"}, "bader_charges_e": {"O115": -1.55, "Si127": 3.1}, "gap_eV": {"r²SCAN+rVV10": 4.32, "HSE06-D3(BJ)": 5.45}, "band_edges_from_the_vacuum_eV": {"r²SCAN+rVV10": {"highest_filled": -6.1, "lowest_empty": -1.78}, "HSE06-D3(BJ)": {"highest_filled": -6.81, "lowest_empty": -1.37}}, "dipole_e_Å": 0.23, "other_bonds_since_the_reactants": "Zr105–N137 formed, and Zr105–O118 parted"}, {"state": "the leaving gas", "is": "a molecule of C₂H₇N", "lengths_Å": {"H121–N146": 1.01}, "bonded_neighbours_Å": {"H121": "N146 1.01", "N146": "H121 1.01, C147 1.45, C145 1.45"}, "bader_charges_e": {"H121": 0.34, "N146": -1.03}, "homo_lumo_gap_eV": {"r²SCAN+rVV10": 5.15, "HSE06-D3(BJ)": 5.61}}], "vibrations_at_its_top": {"method": "r²SCAN+rVV10, harmonic, with imaginary wavenumbers written as negative", "moving_atoms": "C6H20N2O2Si", "zero_point_energy_less_the_reactants_eV": 0.12, "wavenumbers_per_cm": [3816, 3164, 3141, 3139, 3129, 3123, 3114, 3113, 3103, 3099, 3092, 3072, 3054, 3046, 3041, 3023, 3011, 2981, 2968, 2930, 1525, 1520, 1510, 1500, 1495, 1493, 1484, 1473, 1466, 1465, 1454, 1451, 1447, 1445, 1431, 1419, 1411, 1291, 1276, 1247, 1244, 1221, 1175, 1122, 1110, 1107, 1084, 1044, 1032, 1005, 920, 904, 850, 834, 790, 749, 716, 683, 663, 647, 572, 535, 523, 492, 460, 446, 418, 389, 377, 319, 298, 293, 282, 271, 269, 257, 244, 237, 232, 209, 193, 181, 170, 163, 156, 136, 113, 90, 82, 68, 60, -29, -115]}, "positions_Å": {"the saddle": "Zr92 2.17 9.23 14.05; Zr105 -0.48 10.96 14.80; O115 1.14 9.94 15.64; H121 2.37 9.97 16.76; Si127 0.54 10.05 18.08; C128 -0.04 8.32 17.77; H129 -0.26 7.80 18.71; H130 -0.96 8.37 17.18; H131 0.67 7.72 17.19; C132 0.52 10.33 19.94; H133 -0.51 10.33 20.31; H134 0.98 11.27 20.26; H135 1.03 9.51 20.46; C136 -1.92 11.08 17.82; N137 -0.51 11.30 17.38; C138 -0.15 12.68 17.75; H139 -2.55 11.79 17.28; H140 -2.27 10.08 17.57; H141 -2.04 11.27 18.89; H142 -0.92 13.35 17.37; H143 0.79 12.98 17.31; H144 -0.11 12.81 18.84; C145 3.17 9.17 18.53; N146 2.39 10.19 17.78; C147 3.03 11.52 17.91; H148 2.67 8.21 18.49; H149 3.27 9.49 19.57; H150 4.15 9.08 18.07; H151 2.61 12.21 17.17; H152 4.10 11.43 17.70; H153 2.89 11.92 18.91", "the surface after the step": "Zr92 2.23 9.18 14.01; Zr105 -0.58 11.00 14.73; O115 1.18 9.91 15.71; Si127 0.73 9.82 17.27; C128 -0.06 8.20 17.73; H129 -0.17 8.10 18.81; H130 -1.06 8.11 17.29; H131 0.55 7.36 17.39; C132 2.18 10.18 18.38; H133 1.88 10.28 19.43; H134 2.70 11.10 18.09; H135 2.90 9.36 18.32; C136 -1.79 10.90 17.89; N137 -0.49 11.13 17.26; C138 0.04 12.43 17.71; H139 -2.47 11.72 17.61; H140 -2.24 9.97 17.56; H141 -1.71 10.90 18.99; H142 -0.66 13.22 17.42; H143 1.01 12.64 17.26; H144 0.15 12.44 18.80"}}, {"sort": "scission of its Si–NMe₂ bond", "equation": "SiMe₂(NMe₂)₂ → SiMe₂(NMe₂)* + NMe₂*", "reacting_bonds": {"where_the_path's_search_began": "with the molecule's Si brought to an OH bonded to two Zr, and its N to a Zr atom bonded to six O", "bonds_to_form": ["Si127–O118", "N137–Zr102"], "bonds_to_break": ["Si127–N137"]}, "outcome": "One saddle was found on the path. Another proposed path has a saddle 0.11 eV lower in r²SCAN+rVV10, but was passed over, as its product was poorer or its other stages higher or not found. The product has a lower form, which a learned potential found and DFT relaxed, and the way to it wasn't calculated. The reaction energy is that form's.", "values": [{"quantity": "barrier, from the bound molecule to the highest saddle", "eV": {"r²SCAN+rVV10": 1.72, "HSE06-D3(BJ)": 1.75, "optB88-vdW": 1.71, "rev-vdW-DF2": 1.68, "ωB97M-V": 1.8}, "agreement": "The slab's 5 methods with dispersion span 0.12 eV, or 7% of r²SCAN+rVV10's value."}, {"quantity": "energy of the highest saddle, from the reactants apart", "eV": {"r²SCAN+rVV10": 0.14, "HSE06-D3(BJ)": -0.02, "optB88-vdW": 0.13, "rev-vdW-DF2": 0.39, "ωB97M-V": 0.05}, "agreement": "The slab's 5 methods with dispersion lie on both sides of zero, and span 0.41 eV, or 293% of r²SCAN+rVV10's value."}, {"quantity": "reaction energy with all the products on the surface, from the reactants apart", "eV": {"r²SCAN+rVV10": -1.2, "HSE06-D3(BJ)": -1.42, "optB88-vdW": -1.26, "rev-vdW-DF2": -0.94, "ωB97M-V": -1.32}, "agreement": "The slab's 5 methods with dispersion agree on the sign, and span 0.48 eV, or 40% of r²SCAN+rVV10's value."}], "states": [{"state": "the saddle", "is": "a saddle", "energy_eV": 0.14, "lengths_Å": {"Si127–O118": 1.82, "N137–Zr102": 2.44, "Si127–N137": 2.15}, "angles_deg": {"N137–Si127–O118": 81, "Si127–N137–Zr102": 119}, "imaginary_wavenumber_per_cm": 65, "bonded_neighbours_Å": {"Zr102": "O114 2.09, O96 2.12, O108 2.13, O81 2.19, O111 2.26, O88 2.29, N137 2.44", "O118": "H126 0.97, Si127 1.82, Zr98 2.19", "Si127": "N146 1.81, N137 2.15, O118 1.82, C128 1.89, C132 1.92", "N137": "C138 1.47, C136 1.47, Si127 2.15, Zr102 2.44"}, "bader_charges_e": {"Zr102": 2.68, "O118": -1.41, "Si127": 3.03, "N137": -1.27, "sum over the atoms from the gas": 0.1}, "gap_eV": {"r²SCAN+rVV10": 2.28, "HSE06-D3(BJ)": 3.29}, "dipole_e_Å": -0.15, "other_bonds_since_the_reactants": "Zr105–O118 parted"}, {"state": "the settled product", "bonded_neighbours_Å": {"Zr102": "O96 2.11, O114 2.13, O108 2.22, O111 2.23, O81 2.26, O88 2.33, N137 2.18", "O118": "H126 1.00, Si127 1.67, Zr98 2.35", "Si127": "O118 1.67, N146 1.78, C128 1.85, C132 1.86", "N137": "C136 1.45, C138 1.45, Zr102 2.18"}, "bader_charges_e": {"Zr102": 2.66, "O118": -1.49, "Si127": 3.09, "N137": -1.22}, "gap_eV": {"r²SCAN+rVV10": 2.63, "HSE06-D3(BJ)": 3.58}, "dipole_e_Å": 0.28}]}], "rates": {"about": "Rates are by transition-state theory, from each named method's energies on r²SCAN+rVV10's structures, with a value for each temperature. The spread is the range of the methods' logarithms. rev-vdW-DF2 and optB88-vdW are close kin, so their agreement shows little. Gases are ideal, with their translation, rigid rotation, symmetry number and spin. Calculated vibrations are r²SCAN+rVV10's harmonic ones, of the whole molecule and of the surface's light atoms that it engages. A small imaginary one counts as real, and any under 50 cm⁻¹ is raised to that. Estimated vibrations come from a rule of ours, which turns a gas's rigid motions into soft vibrations and is fitted to calculated ones, so their prefactors are only typical ones. On 919 calculated states, most of them outside that fit, it misses the free energy's thermal part by 12% on average (about 13-fold in a rate at 280 °C), and by far more with bulky ligands, so it's shifted to match a like calculated state where there is one. Every site is taken to cover 0.2 nm², to match the calculated one, to ignore its neighbours and to trap each molecule that strikes it while it's empty. Desorption follows from that by detailed balance. “At once” marks a constant over kT/h, about 10¹³ s⁻¹, where this theory fails and no spread is given. A reaction's rate is how fast an unreacted site is converted for good, if that were its only reaction. A product can fall back until its by-product leaves, or until a further step uses it up, which is assumed to take a second. Only the time that a site spends unreacted is counted, so a rate can exceed that step's. The rate includes the wait for a molecule, so it can't exceed the collisions, and methods that all reach that limit may still differ on the barrier. Tunnelling, other conformers and a weakly bound molecule's free gliding are left out, so the spread isn't the whole error. These are single steps on an ideal face, and not rates of growth.", "celsius": [150, 250, 350, 450], "gas_pressure_Pa": 10, "log10_collisions_with_a_site_per_second": [4.3, 4.3, 4.2, 4.2], "the_whole_molecule": {"vibrations": "calculated", "entropy_of_adsorption_J_per_mol_K_at_250_C_and_1_bar": -247, "desorption": {"log10_prefactor_per_second_at_250_C": 21.0, "arrhenius_activation_energy_eV_at_250_C": {"r²SCAN+rVV10": 1.43, "rev-vdW-DF2": 1.13, "optB88-vdW": 1.42, "HSE06-D3(BJ)": 1.61, "ωB97M-V": 1.59}, "log10_rate_constant_per_second": {"r²SCAN+rVV10": [3.9, 7.2, 9.4, 11.0], "rev-vdW-DF2": [7.5, 10.1, 11.8, 13.0], "optB88-vdW": [4.0, 7.3, 9.5, 11.0], "HSE06-D3(BJ)": [1.7, 5.4, 7.9, 9.7], "ωB97M-V": [2.0, 5.7, 8.1, 9.9], "spread": [5.8, 4.7, 3.9, 3.3]}}, "log10_share_of_sites_taken_if_it_did_not_react": {"r²SCAN+rVV10": [-0.1, -2.9, -5.2, -6.7], "rev-vdW-DF2": [-3.2, -5.8, -7.6, -8.8], "optB88-vdW": [-0.2, -3.0, -5.2, -6.8], "HSE06-D3(BJ)": [0.0, -1.2, -3.6, -5.4], "ωB97M-V": [0.0, -1.4, -3.9, -5.6], "spread": [3.2, 4.6, 4.0, 3.4]}}, "reactions": [{"equation": "O–H* + SiMe₂(NMe₂)₂ → O–SiMe₂(NMe₂)* + HNMe₂", "vibrations": "calculated", "over_its_transition_state_from_the_bound_molecule": {"log10_prefactor_per_second_at_250_C": 13.6, "arrhenius_activation_energy_eV_at_250_C": {"r²SCAN+rVV10": 1.03, "rev-vdW-DF2": 0.85, "optB88-vdW": 0.87, "HSE06-D3(BJ)": 1.07, "ωB97M-V": 1.15}, "log10_rate_constant_per_second": {"r²SCAN+rVV10": [1.3, 3.6, 5.2, 6.4], "rev-vdW-DF2": [3.4, 5.3, 6.7, 7.6], "optB88-vdW": [3.2, 5.2, 6.6, 7.5], "HSE06-D3(BJ)": [0.8, 3.2, 4.9, 6.1], "ωB97M-V": [-0.2, 2.5, 4.2, 5.5], "spread": [3.6, 2.8, 2.5, 2.1]}}, "log10_reverse_rate_constant_per_second": {"r²SCAN+rVV10": [-6.3, -2.9, -0.7, 1.0], "rev-vdW-DF2": [-4.4, -1.5, 0.6, 2.0], "optB88-vdW": [-5.0, -1.9, 0.2, 1.7], "HSE06-D3(BJ)": [-7.9, -4.2, -1.7, 0.0], "ωB97M-V": [-6.8, -3.4, -1.0, 0.7], "spread": [3.5, 2.7, 2.3, 2.0]}, "desorption_of_its_by_product": {"log10_prefactor_per_second_at_250_C": 16.3, "arrhenius_activation_energy_eV_at_250_C": {"r²SCAN+rVV10": 0.35, "optB88-vdW": 0.38, "HSE06-D3(BJ)": 0.38, "ωB97M-V": 0.38}, "log10_rate_constant_per_second": {"r²SCAN+rVV10": [12.1, 12.9, "at once", "at once"], "rev-vdW-DF2": ["at once", "at once", "at once", "at once"], "optB88-vdW": [11.7, 12.6, "at once", "at once"], "HSE06-D3(BJ)": [11.7, 12.6, "at once", "at once"], "ωB97M-V": [11.8, 12.6, "at once", "at once"]}}, "log10_chance_that_a_colliding_molecule_reacts_before_it_leaves": {"r²SCAN+rVV10": [-2.6, -3.6, -4.2, -4.6], "rev-vdW-DF2": [-4.1, -4.7, -5.2, -5.4], "optB88-vdW": [-0.9, -2.1, -2.9, -3.5], "HSE06-D3(BJ)": [-1.0, -2.2, -3.0, -3.6], "ωB97M-V": [-2.2, -3.2, -3.9, -4.3], "spread": [3.2, 2.6, 2.3, 1.9]}, "log10_rate_per_site_per_second_if_it_were_the_only_reaction": {"r²SCAN+rVV10": [1.1, 0.7, 0.1, -0.4], "rev-vdW-DF2": [0.2, -0.5, -0.9, -1.2], "optB88-vdW": [3.0, 2.2, 1.3, 0.7], "HSE06-D3(BJ)": [0.8, 2.1, 1.3, 0.7], "ωB97M-V": [-0.2, 1.0, 0.4, -0.1], "spread": [3.2, 2.7, 2.2, 1.9]}}, {"equation": "SiMe₂(NMe₂)₂ → SiMe₂(NMe₂)* + NMe₂*", "note": "By r²SCAN+rVV10 at 350 °C its product mostly falls back, so its rate rests on the assumed further step, and would be higher if that is quicker.", "vibrations": "calculated and estimated", "over_its_transition_state_from_the_bound_molecule": {"log10_prefactor_per_second_at_250_C": 13.6, "log10_rate_constant_per_second": {"r²SCAN+rVV10": [-6.9, -3.0, -0.3, 1.6], "rev-vdW-DF2": [-6.3, -2.5, 0.1, 1.9], "optB88-vdW": [-6.7, -2.9, -0.2, 1.7], "HSE06-D3(BJ)": [-7.2, -3.2, -0.5, 1.4], "ωB97M-V": [-7.8, -3.7, -0.9, 1.1], "spread": [1.5, 1.2, 1.0, 0.8]}}, "log10_rate_per_site_per_second_if_it_were_the_only_reaction": {"r²SCAN+rVV10": [-7.0, -6.1, -7.3, -8.6], "rev-vdW-DF2": [-9.5, -8.5, -9.4, -10.4], "optB88-vdW": [-6.9, -5.9, -6.9, -8.2], "HSE06-D3(BJ)": [-7.2, -4.4, -5.6, -7.0], "ωB97M-V": [-7.8, -5.2, -6.4, -7.7], "spread": [2.6, 4.1, 3.8, 3.4]}}]}, "notes_on_the_results": {"doubts": ["Every OH bridges two Zr, whereas half of those on the like face of HfO₂ are terminal, so the two differ in their sites as well as their cation.", "The face has rearranged under the bound molecule, in that 1 of its Zr–O bonds parted. The binding includes that, and no barrier to it was searched for."]}, "run_times": ["placing of the adsorbate's starts, by geometry alone: 6 s on 4 vCPUs (Intel Xeon).", "relaxations with a learned potential, and not DFT, 2 runs (153 atoms): 2 to 56 s each on one shared H100.", "anneals by molecular dynamics, and relaxations with a learned potential, and not DFT, 3 runs (143 to 153 atoms): 55 to 80 s each on one shared H100.", "search for poses with the learned potential PET-MAD-S 1.6.0 and D3 (153 atoms): 1,454 s on 16 vCPUs (AMD EPYC).", "r²SCAN+rVV10 relaxation, with the learned potential PET-MAD choosing the steps, 15 runs (126 to 153 atoms): 37 to 167 s each on 16 vCPUs (AMD EPYC).", "r²SCAN+rVV10 single point, with a search for lower electronic states, 17 runs (126 to 153 atoms): 83 to 168 s each on 16 vCPUs (AMD EPYC, Intel Xeon).", "r²SCAN+rVV10 relaxation of a molecule in the DFT code, with the learned potential PET-MAD choosing the steps, 2 runs (10 to 27 atoms): 20 to 36 s each on 8 vCPUs (AMD EPYC).", "r²SCAN+rVV10 single point of a molecule in the DFT code, with a search for lower electronic states, 2 runs (10 to 27 atoms): 22 to 49 s each on 8 vCPUs (AMD EPYC).", "search for the step's paths with the learned potential PET-MAD and D3(BJ), 2 runs (153 atoms): 4,711 to 8,195 s each on 16 vCPUs (AMD EPYC).", "first guesses at the step's saddles with the learned potential PET-MAD and D3(BJ), 2 runs (153 atoms): 707 to 943 s each on 16 vCPUs (AMD EPYC).", "searches for saddles and their ends with a learned potential, and not DFT, 6 runs (153 atoms): 29 to 277 s each on one shared H100.", "turning groups about their bonds, with no energies, 2 runs: 4 s each on 4 vCPUs (AMD EPYC).", "checks of the proposed structures with the learned potential PET-MAD and D3(BJ), 2 runs (153 atoms): 318 to 365 s each on 8 vCPUs (AMD EPYC).", "r²SCAN+rVV10 search for saddles and their ends in the DFT code, with the learned potential PET-MAD choosing the steps, 3 runs (153 atoms): 221 to 1,673 s each on 16 vCPUs (AMD EPYC).", "rev-vdW-DF2 single point of a molecule in the DFT code, with a search for lower electronic states, 2 runs (10 to 27 atoms): 18 to 28 s each on 8 vCPUs (AMD EPYC).", "optB88-vdW single point of a molecule in the DFT code, with a search for lower electronic states, 2 runs (10 to 27 atoms): 19 to 35 s each on 8 vCPUs (AMD EPYC).", "HSE06-D3(BJ) single point of a molecule in the DFT code, with a search for lower electronic states (27 atoms): 12 s on one H200.", "ωB97M-V single point of a molecule in the DFT code, with a search for lower electronic states (27 atoms): 14 s on one H200.", "HSE06-D3(BJ) single point of a molecule in the DFT code, with a search for lower electronic states (10 atoms): 19 s on 8 vCPUs (AMD EPYC).", "ωB97M-V single point of a molecule in the DFT code, with a search for lower electronic states (10 atoms): 47 s on 8 vCPUs (AMD EPYC).", "rev-vdW-DF2 single point, with a search for lower electronic states, 3 runs (126 to 153 atoms): 55 to 76 s each on 16 vCPUs (AMD EPYC).", "optB88-vdW single point, with a search for lower electronic states, 3 runs (126 to 153 atoms): 43 to 63 s each on 16 vCPUs (AMD EPYC).", "HSE06-D3(BJ) single point, with a search for lower electronic states, 3 runs (126 to 153 atoms): 21 to 25 s each on one H200.", "ωB97M-V single point, with a search for lower electronic states, 3 runs (126 to 153 atoms): 50 to 57 s each on one H200.", "rev-vdW-DF2 single points on 5 structures in the DFT code, with a search for lower electronic states (153 atoms): 295 s on 16 vCPUs (AMD EPYC).", "optB88-vdW single points on 5 structures in the DFT code, with a search for lower electronic states (153 atoms): 322 s on 16 vCPUs (AMD EPYC).", "HSE06-D3(BJ) single points on 5 structures in the DFT code, with a search for lower electronic states (153 atoms): 106 s on one H200.", "ωB97M-V single points on 5 structures in the DFT code, with a search for lower electronic states (153 atoms): 222 s on one H200.", "rev-vdW-DF2 single points on 3 structures in the DFT code, with a search for lower electronic states (153 atoms): 181 s on 16 vCPUs (AMD EPYC).", "optB88-vdW single points on 3 structures in the DFT code, with a search for lower electronic states (153 atoms): 167 s on 16 vCPUs (AMD EPYC).", "HSE06-D3(BJ) single points on 3 structures in the DFT code, with a search for lower electronic states (153 atoms): 69 s on one H200.", "ωB97M-V single points on 3 structures in the DFT code, with a search for lower electronic states (153 atoms): 128 s on one H200.", "r²SCAN+rVV10 force constants by finite differences in the DFT code, 11 runs (126 to 153 atoms): 383 to 1,473 s each on 16 vCPUs (AMD EPYC).", "r²SCAN+rVV10 force constants by finite differences in the DFT code, 2 runs (10 to 27 atoms): 258 to 1,889 s each on 8 vCPUs (AMD EPYC)."]}